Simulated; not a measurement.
{"film": "amorphous In–Ga–Sn oxide (In:Ga:Sn = 4:1:1)", "defect": "one added H", "series": "Added H atoms in amorphous In–Ga–Sn oxide (In:Ga:Sn = 4:1:1), from site to site", "method": "Plane-wave PAW DFT in our DFT code, at the one k-point (¼, ¼, ¼) and at the film's own fixed lattice. r²SCAN found the structures, with the middle of a smooth cutoff at 330 eV in the searches and then at 540 eV. HSE06, DD-PBE0 and HISS are single points at those structures, at 510 eV. DD-PBE0 has 1/ε∞ = 0.254 of exact exchange, by the film's calculated ε∞, and HISS is a double range-separated hybrid. An even number of electrons was relaxed without spin, and then tested for a lower magnetic state in r²SCAN, but in the hybrids only at saddles with a narrow gap. \"HSE06, relaxed\" is no single point, but has each structure converged again in HSE06. At each charge DFT relaxed starting structures about the site, and for a full shell that stayed there a learned potential proposed more. The lowest form at the site was taken, which needn't be the lowest in the cell. Where hops were searched, it then settled, step by step, into any lower minimum that it reaches with its electrons kept, either over less than 0.2 eV or, if that minimum is no hop away, by a way no higher than its lowest hop. Values are for the settled form unless they say otherwise. H was searched throughout one sphere, of radius 3.5 Å about an O, so its forms lie at different places. At +1 it's a hydroxyl. At −1 it was searched as H⁻ on metal, and separately as a hydroxyl beside two electrons that metals trap within 4.2 Å of the H, and a level takes the lower of those in each method unless it says otherwise. That second search mostly began by drawing two metals together as the O between them made way, or by making room for a lone pair on any Sn, Sb or Ge. It had no learned potential, hops or settling, so how fast its form arises is unknown, and charge 0 wasn't started from it. A formation energy has the Fermi level at the conduction edge, counts O from ½O₂ and H from ½H₂ at rest, and has Kumagai and Oba's correction for a charge's images. A level (q/q′) is the Fermi level at which those charges tie. Levels are counted from the same method's conduction edge in the perfect cell, with its atoms at rest, so a negative one is in the gap and a positive one in the band. That edge is at Γ, from a 2×2×2 mesh. Electrons that spread over more than a quarter of the atoms are the band's, and give no value. Atoms' shares and charges, lengths and harmonic wavenumbers are r²SCAN's. A free energy adds the ideal gas and three modes for each atom that comes or goes, and no other change in the film's vibrations or edges. To see whether the glass itself had relaxed, each full shell's form was undone, with any missing O put back in the best of up to 25 holes. A form one hop away wasn't, and may include such a gain. It's the end of one of the lowest few hops, and others may end lower. A metal counts as bonded to O and to H within 2.65 and 2.45 Å for In, 2.35 and 2.2 Å for Ga and 2.6 and 2.35 Å for Sn. A bond to O is broken or made if it passes that by 0.15 Å on both sides. Coordinates are in Å from the O, the vacant site, the H or the middle of two H.", "film's_making": "The film is modelled by 6 cubic and periodic cells of 155 atoms, with no surface and no hydrogen of their own. They're fully oxidised (In at +3, Ga at +3, Sn at +4), so no cation dopes them, and they have no carriers. A learned potential cooled each from a melt, at 30 K/ps from 1,900 to 700 K, at no pressure. Its cations began mixed at random, and cells so small can't show whether they would separate. r²SCAN relaxed the cells to zero pressure, though a cube keeps a shear stress, mostly of 1 to 2 GPa, and aged them: it put a vacancy (neutral, and +2) or a proton at each O, or a hydride beside each metal atom, relaxed, undid that and relaxed again, and kept forms that were over 0.04 eV lower with no O–O or metal–metal bond. A wider search can still find lower ones. A sputtered or ALD film isn't made so, and its structure may differ.", "known_errors": "A random sample of defects was repeated, across some tens of amorphous oxides of In or Sn with various other cations. At the same structures, 34 r²SCAN levels differed in VASP by 0.03 eV, and 70 formation energies by 0.05 (root mean squares; 2 and 4% of the gap). From each method's conduction edge, 136 levels lay on average 0.53 eV higher in r²SCAN than in the RPA with G₀W₀'s edge, and 0.38 higher in HSE06 (20 and 14% of G₀W₀'s gap). DD-PBE0's and HISS's differed from the RPA's by 2 and 4% of it (root mean squares), though their gaps are 19 and 23% wider. None of those was a one-electron level, or that of a hydroxyl's own search. At 16 sites in ten oxides with other cations than In, Ga and Zn, about 50% more starts were added to r²SCAN's search for a hydroxyl at −1. Fourteen kept their energy within 0.05 eV. One came out 0.09 eV higher, and one 0.74 lower, which lowers its level by about a third of r²SCAN's gap. The following tests are of the same methods in amorphous In–Ga–Zn oxides. At 34 sites r²SCAN's search was repeated with twice the effort and another seed. Of their 60 forms, 49 kept their energy within 0.05 eV. Seven came out lower, by up to 0.4 eV (about 30% of r²SCAN's gap), and four higher, by up to 0.75. Forms in five compositions were relaxed again in cells eight times as large, in r²SCAN at the lower cutoff and with no new search. Some bare vacancies then gave their electrons to the band, and fell by 0.4 to 1.5 eV (30% of r²SCAN's gap or more), so the small cell can hold forms that a film wouldn't. They were all three neutral ones whose filled level lay within 0.3 eV of the conduction edge, three of 13 from there to 0.7, and seven of nine at +1 within 0.6, but none of 13 deeper forms. With electrons kept at the defect, 39 levels moved by 0.05 eV (root mean square; 4% of that gap), and 81 formation energies by 0.06, but 20 others, in which more than five atoms move over 0.5 Å, by 0.18 (15%). Those tests were made before the hydroxyl was searched at −1. With about twice the starts its energy stayed within 0.05 eV at 17 of 24 sites, fell at six, by up to 0.3 eV (about 25% of r²SCAN's gap), and rose at one, by 0.4. A site then also starts from the whole cell's other minima, which lowered about one in eight, by a median of 0.3 eV and up to 1.2. Others may be missed by as much. In cells eight times as large, 20 forms with two electrons trapped beside one H were relaxed again too. Five of the nine whose filled level lay over r²SCAN's conduction edge or within 0.3 eV of it gave them to the band, but none of 11 deeper ones. With their electrons kept, their levels moved by 0.05 eV (root mean square; 3% of r²SCAN's gap). With the hydroxyl, 13 r²SCAN levels differed in VASP by 0.02 eV (2% of the gap), and 11 lay on average 0.57 eV over the RPA's, HSE06's 0.36 over, DD-PBE0's 0.04 under and HISS's 0.06 over (19, 12, 1 and 2% of G₀W₀'s gap). The correction for images puts its whole charge at the H, which by a model of two point charges lowers its level by about 0.02 eV.", "lab_check": "Nothing that this method gives for defects in this film has been checked against measurements. Against six measured amorphous oxides with Sn or Mg, HSE06's gaps were on average 31% too narrow, and HISS's and DD-PBE0's 12 and 15% off (root mean squares). What follows is of the same method in oxides of In, Ga and Zn alone. We found no measured thermodynamic level or formation energy of this defect in an amorphous film, so those and their trends with composition are unchecked. r²SCAN and HSE06 make H a shallow donor in crystalline ZnO, In₂O₃ and β-Ga₂O₃, as H or muonium is observed to be, while DD-PBE0 and HISS put its (+1/−1) level 0.3 eV under β-Ga₂O₃'s conduction edge. In dense amorphous InGaZnO₄ each method makes the lowest H⁺ stabler than the lowest H⁻ up to the conduction edge, in all eight cells, and in HSE06 no neutral atom was stable at any of 58 sites, as measured carriers and muons imply. A hydroxyl beside two trapped electrons, which was searched after that check, is stabler than the cell's lowest H⁺ at the edge in one of them in DD-PBE0 and HISS, and in none in r²SCAN or HSE06. With no bar set, H⁻'s filled level there (at the 50 or so sites where it stood out from the valence band) was on average 27% shallower in HSE06 than a measured state that grows with H but may be OH's, and 3 to 6% deeper in HISS and DD-PBE0. Five of hydrogen's harmonic wavenumbers in crystalline ZnO and In₂O₃ were 5.3% from measured ones in r²SCAN (root mean square, with the stretches' anharmonicity taken out), which just misses our bar of 5%. HSE06's gap of amorphous InGaZnO₄ is 21% under measured ones, and DD-PBE0's and HISS's are 8 to 9% over.", "cell": {"atoms": "In40 Ga10 Sn10 O95", "side_Å": 12.74, "film's_density_g/cm³": 6.61}, "site": "cell 2, site 110, an O that was chosen at random, apart from its cell's others", "cell's_gap_eV": {"r²SCAN": 1.25, "HSE06": 2.23, "DD-PBE0": 2.96, "HISS": 3.17, "HSE06, relaxed": 2.31}, "calculated_static_permittivity_in_the_correction": 15.8, "charges": [{"charge": "+1", "starting_structures": "53, of which 9 went to another place or bonding", "hydrogen_is": "a hydroxyl", "hydrogen": [{"nearest_O_Å": 0.995, "next_O_Å": 1.73, "between_those_O_Å": 2.73, "nearest_O's_metals": "In at 2.16 Å (5 O), In at 2.20 Å (6 O), In at 2.48 Å (6 O)", "Bader_charge_e": 0.61}], "from_the_chosen_site_Å": 1.78, "film's_change": {"furthest_move": "O by 1.98 Å", "move_over_0.5_Å": "3 O and 1 In", "bonds_broken": "3 In–O", "bonds_made": "4 In–O"}, "atoms_within_3.5_Å_xyz": "H 0.00 0.00 0.00; O 0.84 -0.35 -0.41; O -1.44 0.59 0.76; Ga -2.33 -0.02 -0.74; O 0.66 -0.69 2.29; In 1.44 -2.02 0.82; In 2.08 0.98 1.28; O -1.33 0.15 -2.28; In 0.57 -0.91 -2.52; O 0.76 2.52 1.04; In -1.68 -0.52 2.54; O -0.19 -3.16 0.24; O -2.79 -1.79 -0.46; In -1.23 2.60 1.79; O 3.35 -0.58 0.33; O 2.01 0.55 -2.78", "H's_wavenumbers_cm⁻¹": [3128, 1165, 932], "formation_energy_eV": {"r²SCAN": -1.32, "HSE06": -1.11, "DD-PBE0": -0.79, "HISS": -0.66, "HSE06, relaxed": -1.04}, "of_which_the_images'_correction_in_r²SCAN_eV": 0.08, "to_add_for_a_free_energy_eV": {"for its H, against 0.05 bar of H₂": {"100 °C": 0.44}}}, {"charge": "0", "searched_without": "any start from the hydroxyl beside trapped electrons, which with one electron may be a form too, and the lowest", "starting_structures": "2, of which 2 gave electrons to the conduction band", "no_form": "r²SCAN found none here, and the hybrids weren't tried."}, {"charge": "−1", "searched_as": "H⁻ on metal", "starting_structures": "45, of which 10 went to another place or bonding and 6 gave electrons to the conduction band", "hydrogen_is": "H on metal", "hydrogen": [{"nearest_O_Å": 2.2, "its_metals": "In at 1.79 Å (3 O), In at 2.07 Å (4 O)", "Bader_charge_e": -0.38}], "from_the_chosen_site_Å": 3.86, "film's_change": {"furthest_move": "O by 1.31 Å", "move_over_0.5_Å": "2 O", "bonds_broken": "2 In–O", "bonds_made": "2 In–O"}, "atoms_within_3.5_Å_xyz": "H 0.00 0.00 0.00; In -0.55 1.28 1.12; In -1.09 -1.70 0.42; O 1.78 -0.72 -1.08; O -1.85 -0.34 1.86; In 1.56 0.99 -2.24; O -1.81 -1.74 -1.47; O 1.19 2.73 -1.11; In 3.14 -0.70 0.46; O 0.81 1.80 2.59; O -1.56 2.90 0.48; O -0.12 -2.62 2.07; O -0.28 1.01 -3.21", "H's_wavenumbers_cm⁻¹": [1506, 912, 437], "formation_energy_eV": {"r²SCAN": 1.31, "HSE06": 1.06, "DD-PBE0": 0.73, "HISS": 0.51, "HSE06, relaxed": 1.02}, "of_which_the_images'_correction_in_r²SCAN_eV": 0.07, "a_lower_form_one_hop_away": {"hop": "from H on metal to a hydroxyl", "barrier_in_r²SCAN_eV": 0.25, "formation_energy_eV": {"r²SCAN": 0.75, "HSE06": 0.45, "DD-PBE0": 0.13, "HISS": 0.04, "HSE06, relaxed": 0.41}}, "to_add_for_a_free_energy_eV": {"for its H, against 0.05 bar of H₂": {"100 °C": 0.29}}}, {"charge": "−1", "searched_as": "a hydroxyl beside two trapped electrons", "starting_structures": "96, of which 4 went to another place or bonding, 50 gave electrons to the conduction band and 4 trapped their charge elsewhere in the film", "hydrogen_is": "a hydroxyl", "hydrogen": [{"nearest_O_Å": 0.971, "next_O_Å": 2.09, "between_those_O_Å": 2.69, "nearest_O's_metals": "In at 2.16 Å (7 O), In at 2.18 Å (4 O), In at 2.22 Å (6 O)", "Bader_charge_e": 0.58}], "trapped_electrons": {"of_the_highest_filled_level": "In with 3 O has 24% (and gains 0.74 e), In with 4 O has 12% (and gains 0.28 e)", "closest_of_those_metals": "In–In at 3.00 Å, against 3.26 in the perfect film"}, "from_the_chosen_site_Å": 2.85, "film's_change": {"furthest_move": "O by 1.29 Å", "move_over_0.5_Å": "2 O", "bonds_broken": "3 In–O", "bonds_made": "2 In–O"}, "atoms_within_3.5_Å_xyz": "H 0.00 0.00 0.00; O -0.29 -0.87 -0.32; O 0.32 0.26 2.05; In 0.22 -1.94 1.48; In -2.49 -0.63 -0.20; O -2.15 1.31 0.87; In 1.73 1.00 -1.80; In 0.83 -1.86 -1.91; O -2.03 0.49 -1.93; O 2.63 1.39 0.15; O -1.97 -1.43 1.72; Ga -1.15 1.27 2.44; O 0.27 2.48 -1.84; Sn 2.33 0.61 2.05; O 2.36 -1.34 1.64; In -1.74 2.47 -1.07; O 1.61 -2.97 -0.22", "H's_wavenumbers_cm⁻¹": [3625, 869, 739], "trapped_electrons'_Kohn–Sham_level_eV": {"r²SCAN": -0.44, "HSE06": -0.98, "DD-PBE0": -1.66, "HISS": -1.47, "HSE06, relaxed": -1.09}, "formation_energy_eV": {"r²SCAN": 0.76, "HSE06": 0.53, "DD-PBE0": 0.21, "HISS": 0.17, "HSE06, relaxed": 0.5}, "of_which_the_images'_correction_in_r²SCAN_eV": 0.05, "to_add_for_a_free_energy_eV": {"for its H, against 0.05 bar of H₂": {"100 °C": 0.44}}, "relaxed_at_+1,_in_r²SCAN_at_the_lower_cutoff": {"over_the_form_given_at_+1_eV": 0.59, "film's_furthest_atom_from_its_first_place_Å": 0.38}}], "level_(+1/−1)_from_the_conduction_edge_eV": {"r²SCAN": 1.04, "HSE06": 0.82, "DD-PBE0": 0.5, "HISS": 0.42, "HSE06, relaxed": 0.77}, "that_level_with_each_form_at_−1_eV": {"searched as H⁻ on metal": {"r²SCAN": 1.32, "HSE06": 1.09, "DD-PBE0": 0.76, "HISS": 0.59, "HSE06, relaxed": 1.03}, "searched as a hydroxyl beside two trapped electrons": {"r²SCAN": 1.04, "HSE06": 0.82, "DD-PBE0": 0.5, "HISS": 0.42, "HSE06, relaxed": 0.77}}, "that_level_with_the_lower_forms_one_hop_away_eV": {"r²SCAN": 1.04, "HSE06": 0.78, "DD-PBE0": 0.46, "HISS": 0.35, "HSE06, relaxed": 0.72}, "stable_charge_at_the_conduction_edge,_before_any_hop": {"r²SCAN": "+1", "HSE06": "+1", "DD-PBE0": "+1", "HISS": "+1", "HSE06, relaxed": "+1"}, "those_methods_agree_on_it": true, "repeats": [{"method": "r²SCAN in VASP 6.6.1, with its usual PAW potentials (In_d, Ga_d, Sn_d, O and H), at 600 eV and at the same k-point and structures. Where a filled level lies within 0.5 eV of the conduction edge, the lower of a singlet and a triplet is taken. A charged cell's PBEsol start warns of BRMIX, as it begins from neutral atoms. The gases, the alignment, the gap and the edge are VASP's own, the last two from a run at Γ alone.", "cell's_gap_eV": 1.22, "formation_energy_by_charge,_with_the_first_form_at_−1_eV": {"+1": -1.37, "−1": 1.36}, "level_(+1/−1)_with_the_first_form_at_−1,_from_the_conduction_edge_eV": 1.36}], "notes": ["In the first form at −1, it settled outside the places or the bonding that were searched, and the values are for where it went.", "In the second form at −1, a start whose charge was trapped further off, and so doesn't count as this defect's, lay 0.1 eV lower in the search."], "note_on_the_runs": "A run of rough relaxations has up to four, with the time of all and the steps of the longest.", "run_times": ["rough r²SCAN relaxations of a search, in our DFT code, 60 runs (155 to 156 atoms): 55 to 3,324 s each on 4 vCPUs (AMD EPYC, Intel Xeon).", "relaxations with a learned potential, and not DFT, 2 runs (156 atoms): 6 s each on one shared H100.", "r²SCAN relaxation and single point, in our DFT code, 5 runs (155 to 156 atoms): 172 to 356 s each on 8 vCPUs (AMD EPYC, Intel Xeon).", "single points in HSE06, DD-PBE0, HISS, with the search for lower states, in our DFT code, 4 runs (155 to 156 atoms): 41 to 59 s each on one H100.", "HSE06 relaxation and single point, in our DFT code, 4 runs (155 to 156 atoms): 21 to 29 s each on one H100.", "r²SCAN force constants by finite differences, in our DFT code, 3 runs (156 atoms): 180 to 701 s each on 8 vCPUs (AMD EPYC, Intel Xeon).", "the molecule H₂ in each method, in our DFT code (2 atoms): 42 s on one H200.", "single points in r²SCAN, HSE06, DD-PBE0, HISS, with the search for lower states, in our DFT code (155 atoms): 131 s on one H100.", "single points in HSE06, with the search for lower states, in our DFT code (155 atoms): 38 s on one H100."]}